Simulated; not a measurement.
{"series": "Binding of HO₂⁻, to give M(III) with 2 × peroxide, at a net charge of +1", "what_changes": "the element M", "about": "These values are gathered from the members' own records, and the series may have further members that aren't given here. A pair of members is compared in the methods that have both. The methods disagree on it if two put it in opposite orders, each by more than any stated margin, and it's otherwise too close to tell if one is within that margin. Signs are counted likewise. A percentage is null where the mean size is within the margin. Agreement between methods doesn't show that they're right.", "quantities": [{"quantity": "log₁₀ K of binding, with 12 outer waters", "methods_and_checks": ["Single points in def2-TZVPD and SMD water, with any CCSD(T) in a local approximation (DLPNO) and near its basis limit, on B3LYP-D4's structures and vibrations of the lowest forms that a learned potential proposed, at 25 °C. Any CCSD(T) has ωB97M-V's outer waters. All methods share their arrangements, which scatter by about 6 kJ/mol a solute, so small differences between members may be chance. Against 553 binding constants that were measured, or follow from measured constants, ωB97M-V's values with 12 outer waters were 2.5 powers of ten off on average (50% of their mean size), with a mean error of +1.8. The other methods' average misses were: PBE0-D3(BJ) 3.3, r²SCAN-D4 2.9, CCSD(T) 2.5 (on 131). Between like-charged cases that differ only in the ion or the ligand, the 2741 changes were off by 67% of their measured mean size, and 92% of the 1754 of a power of ten or more had the right sign. Within one oxidation state, the 2708 changes were off by 67% of their measured mean size, and 92% of the 1736 of a power of ten or more had the right sign. The check of ωB97M-V, whose marks were 2 powers of ten, 50% and 85%, was missed."], "members": [{"member": "Al", "note": "[Al(HO₂)(H₂O)₅]²⁺ + HO₂⁻ ⇌ [Al(HO₂)₂(H₂O)₄]⁺ + H₂O.", "ωB97M-V": 2.9, "PBE0-D3(BJ)": 2.5, "r²SCAN-D4": 1.7, "CCSD(T)": 3.6}, {"member": "Sc", "note": "[Sc(HO₂)(H₂O)₅]²⁺ + HO₂⁻ ⇌ [Sc(HO₂)₂(H₂O)₄]⁺ + H₂O.", "ωB97M-V": 7.2, "PBE0-D3(BJ)": 6.1, "r²SCAN-D4": 7.1, "CCSD(T)": 8.1}, {"member": "Cr", "note": "[Cr(HO₂)(H₂O)₅]²⁺ + HO₂⁻ ⇌ [Cr(HO₂)₂(H₂O)₄]⁺ + H₂O.", "ωB97M-V": 6.7, "PBE0-D3(BJ)": 6.0, "r²SCAN-D4": 6.4}, {"member": "Mn", "note": "[Mn(HO₂)(H₂O)₅]²⁺ + HO₂⁻ ⇌ [Mn(HO₂)₂(H₂O)₄]⁺ + H₂O. Its record lists a doubt.", "ωB97M-V": 8.1, "PBE0-D3(BJ)": 7.5, "r²SCAN-D4": 7.9}, {"member": "Co", "note": "[Co(HO₂)(H₂O)₅]²⁺ + HO₂⁻ ⇌ [Co(H₂O₂)(O₂)(H₂O)₄]⁺ + H₂O. For a cluster of [Co(HO₂)(H₂O)₅]²⁺: Its HO₂ has a spin population of 1.0 in ωB97M-V, and so is largely a radical. The centre's oxidation state is only formal. For a cluster of [Co(H₂O₂)(O₂)(H₂O)₄]⁺: Its O₂ has a spin population of 1.1 in ωB97M-V, and so is largely a radical. The centre's oxidation state is only formal. Its record lists a doubt.", "ωB97M-V": 10.2, "PBE0-D3(BJ)": 10.1, "r²SCAN-D4": 10.5}, {"member": "Ga", "note": "[Ga(HO₂)(H₂O)₅]²⁺ + HO₂⁻ ⇌ [Ga(HO₂)₂(H₂O)₄]⁺ + H₂O.", "ωB97M-V": 6.0, "PBE0-D3(BJ)": 5.3, "r²SCAN-D4": 4.0, "CCSD(T)": 7.3}, {"member": "Y", "note": "[Y(HO₂)(H₂O)₆]²⁺ + HO₂⁻ ⇌ [Y(HO₂)₂(H₂O)₅]⁺ + H₂O.", "ωB97M-V": 4.4, "PBE0-D3(BJ)": 4.1, "r²SCAN-D4": 4.0, "CCSD(T)": 5.6}, {"member": "Ru", "note": "[Ru(HO₂)(H₂O)₅]²⁺ + HO₂⁻ ⇌ [Ru(HO₂)₂(H₂O)₄]⁺ + H₂O.", "ωB97M-V": 10.9, "PBE0-D3(BJ)": 11.6, "r²SCAN-D4": 12.3}, {"member": "In", "note": "[In(HO₂)(H₂O)₅]²⁺ + HO₂⁻ ⇌ [In(HO₂)₂(H₂O)₄]⁺ + H₂O. Its record lists a doubt.", "ωB97M-V": 3.7, "PBE0-D3(BJ)": 1.8, "r²SCAN-D4": 2.2}, {"member": "La", "note": "[La(HO₂)(H₂O)₇]²⁺ + HO₂⁻ ⇌ [La(HO₂)₂(H₂O)₅]⁺ + 2 H₂O.", "ωB97M-V": 1.4, "PBE0-D3(BJ)": 2.9, "r²SCAN-D4": 1.6}, {"member": "Ce", "note": "[Ce(HO₂)(H₂O)₆]²⁺ + HO₂⁻ ⇌ [Ce(HO₂)₂(H₂O)₅]⁺ + H₂O.", "ωB97M-V": 4.4, "PBE0-D3(BJ)": 4.8, "r²SCAN-D4": 4.6}, {"member": "Bi", "note": "[Bi(H₂O₂)(OH)(H₂O)₄]²⁺ + HO₂⁻ ⇌ [Bi(HO₂)₂(H₂O)₄]⁺ + H₂O.", "ωB97M-V": 6.9, "PBE0-D3(BJ)": 7.5, "r²SCAN-D4": 6.8, "CCSD(T)": 9.7}], "agreement": {"margin": 0.5, "all methods": {"on_each_member's_sign": {"agree": 12, "disagree": 0}, "on_each_pair's_order": {"agree": 56, "disagree": 3, "too_close_to_tell": 7}}, "PBE0-D3(BJ) against ωB97M-V": {"on_each_member's_sign": {"agree": 12, "disagree": 0}, "on_each_pair's_order": {"agree": 57, "disagree": 2, "too_close_to_tell": 7}, "mean_difference": -0.217, "mean_absolute_difference_as_percent_of_the_mean_size": 12.4, "mean_absolute_difference_in_changes_between_members_as_percent_of_their_mean_size": 31.3}, "r²SCAN-D4 against ωB97M-V": {"on_each_member's_sign": {"agree": 12, "disagree": 0}, "on_each_pair's_order": {"agree": 58, "disagree": 1, "too_close_to_tell": 7}, "mean_difference": -0.308, "mean_absolute_difference_as_percent_of_the_mean_size": 10.9, "mean_absolute_difference_in_changes_between_members_as_percent_of_their_mean_size": 30.1}, "CCSD(T) against ωB97M-V": {"on_each_member's_sign": {"agree": 5, "disagree": 0}, "on_each_pair's_order": {"agree": 9, "disagree": 0, "too_close_to_tell": 1}, "mean_difference": 1.38, "mean_absolute_difference_as_percent_of_the_mean_size": 25.2, "mean_absolute_difference_in_changes_between_members_as_percent_of_their_mean_size": 41.4}}}, {"quantity": "log₁₀ K of binding, with no outer waters", "methods_and_checks": ["Single points in def2-TZVPD and SMD water, with any CCSD(T) in a local approximation (DLPNO) and near its basis limit, on B3LYP-D4's structures and vibrations of the lowest forms that a learned potential proposed, at 25 °C. Each species' form was chosen by ωB97M-V, allowing for outer waters, and so needn't be its lowest without them, or in another method. Against 553 binding constants that were measured, or follow from measured constants, ωB97M-V's values with no outer waters were 9.3 powers of ten off on average (185% of their mean size), with a mean error of +9.3. The other methods' average misses were: PBE0-D3(BJ) 10.0, r²SCAN-D4 10.1, LC-ωPBE-D3(BJ) 10.4, CCSD(T) 9.1 (on 188). Between like-charged cases that differ only in the ion or the ligand, the 2741 changes were off by 121% of their measured mean size, and 93% of the 1754 of a power of ten or more had the right sign. Within one oxidation state, the 2708 changes were off by 120% of their measured mean size, and 93% of the 1736 of a power of ten or more had the right sign. The check of ωB97M-V, whose marks were 2 powers of ten, 50% and 85%, was missed."], "members": [{"member": "Al", "note": "[Al(HO₂)(H₂O)₅]²⁺ + HO₂⁻ ⇌ [Al(HO₂)₂(H₂O)₄]⁺ + H₂O.", "ωB97M-V": 16.3, "PBE0-D3(BJ)": 16.5, "r²SCAN-D4": 16.9, "LC-ωPBE-D3(BJ)": 16.1, "CCSD(T)": 17.1}, {"member": "Sc", "note": "[Sc(HO₂)(H₂O)₅]²⁺ + HO₂⁻ ⇌ [Sc(HO₂)₂(H₂O)₄]⁺ + H₂O.", "ωB97M-V": 14.9, "PBE0-D3(BJ)": 14.9, "r²SCAN-D4": 17.0, "LC-ωPBE-D3(BJ)": 14.1, "CCSD(T)": 15.8}, {"member": "Cr", "note": "[Cr(HO₂)(H₂O)₅]²⁺ + HO₂⁻ ⇌ [Cr(HO₂)₂(H₂O)₄]⁺ + H₂O.", "ωB97M-V": 18.5, "PBE0-D3(BJ)": 19.1, "r²SCAN-D4": 20.7, "LC-ωPBE-D3(BJ)": 18.3}, {"member": "Mn", "note": "[Mn(HO₂)(H₂O)₅]²⁺ + HO₂⁻ ⇌ [Mn(HO₂)₂(H₂O)₄]⁺ + H₂O. Its record lists a doubt.", "ωB97M-V": 18.3, "PBE0-D3(BJ)": 18.9, "r²SCAN-D4": 20.8, "LC-ωPBE-D3(BJ)": 18.4}, {"member": "Co", "note": "[Co(HO₂)(H₂O)₅]²⁺ + HO₂⁻ ⇌ [Co(H₂O₂)(O₂)(H₂O)₄]⁺ + H₂O. For [Co(HO₂)(H₂O)₅]²⁺: Its HO₂ has a spin population of 1.0 in ωB97M-V, and so is largely a radical. The centre's oxidation state is only formal. For [Co(H₂O₂)(O₂)(H₂O)₄]⁺: Its O₂ has a spin population of 1.1 in ωB97M-V, and so is largely a radical. The centre's oxidation state is only formal. Its record lists a doubt.", "ωB97M-V": 19.9, "PBE0-D3(BJ)": 20.5, "r²SCAN-D4": 21.6, "LC-ωPBE-D3(BJ)": 20.3}, {"member": "Ga", "note": "[Ga(HO₂)(H₂O)₅]²⁺ + HO₂⁻ ⇌ [Ga(HO₂)₂(H₂O)₄]⁺ + H₂O.", "ωB97M-V": 16.9, "PBE0-D3(BJ)": 17.3, "r²SCAN-D4": 18.0, "LC-ωPBE-D3(BJ)": 16.7, "CCSD(T)": 18.2}, {"member": "Y", "note": "[Y(HO₂)(H₂O)₆]²⁺ + HO₂⁻ ⇌ [Y(HO₂)₂(H₂O)₅]⁺ + H₂O.", "ωB97M-V": 9.6, "PBE0-D3(BJ)": 9.3, "r²SCAN-D4": 10.9, "LC-ωPBE-D3(BJ)": 8.6, "CCSD(T)": 10.8}, {"member": "Ru", "note": "[Ru(HO₂)(H₂O)₅]²⁺ + HO₂⁻ ⇌ [Ru(HO₂)₂(H₂O)₄]⁺ + H₂O.", "ωB97M-V": 21.9, "PBE0-D3(BJ)": 23.4, "r²SCAN-D4": 26.1, "LC-ωPBE-D3(BJ)": 21.5}, {"member": "In", "note": "[In(HO₂)(H₂O)₅]²⁺ + HO₂⁻ ⇌ [In(HO₂)₂(H₂O)₅]⁺. Its record lists a doubt.", "ωB97M-V": 12.2, "PBE0-D3(BJ)": 11.6, "r²SCAN-D4": 14.3, "LC-ωPBE-D3(BJ)": 10.3, "CCSD(T)": 12.5}, {"member": "La", "note": "[La(HO₂)(H₂O)₇]²⁺ + HO₂⁻ ⇌ [La(HO₂)₂(H₂O)₅]⁺ + 2 H₂O.", "ωB97M-V": 7.8, "PBE0-D3(BJ)": 8.8, "r²SCAN-D4": 9.3, "LC-ωPBE-D3(BJ)": 8.0}, {"member": "Ce", "note": "[Ce(HO₂)(H₂O)₆]²⁺ + HO₂⁻ ⇌ [Ce(HO₂)₂(H₂O)₅]⁺ + H₂O.", "ωB97M-V": 10.4, "PBE0-D3(BJ)": 10.4, "r²SCAN-D4": 11.5, "LC-ωPBE-D3(BJ)": 9.8}, {"member": "Bi", "note": "[Bi(H₂O₂)(OH)(H₂O)₄]²⁺ + HO₂⁻ ⇌ [Bi(HO₂)₂(H₂O)₄]⁺ + H₂O.", "ωB97M-V": 17.2, "PBE0-D3(BJ)": 17.9, "r²SCAN-D4": 19.4, "LC-ωPBE-D3(BJ)": 16.6, "CCSD(T)": 20.0}], "agreement": {"margin": 0.5, "all methods": {"on_each_member's_sign": {"agree": 12, "disagree": 0}, "on_each_pair's_order": {"agree": 60, "disagree": 0, "too_close_to_tell": 6}}, "PBE0-D3(BJ) against ωB97M-V": {"on_each_member's_sign": {"agree": 12, "disagree": 0}, "on_each_pair's_order": {"agree": 63, "disagree": 0, "too_close_to_tell": 3}, "mean_difference": 0.392, "mean_absolute_difference_as_percent_of_the_mean_size": 3.5, "mean_absolute_difference_in_changes_between_members_as_percent_of_their_mean_size": 12.9}, "r²SCAN-D4 against ωB97M-V": {"on_each_member's_sign": {"agree": 12, "disagree": 0}, "on_each_pair's_order": {"agree": 63, "disagree": 0, "too_close_to_tell": 3}, "mean_difference": 1.88, "mean_absolute_difference_as_percent_of_the_mean_size": 12.3, "mean_absolute_difference_in_changes_between_members_as_percent_of_their_mean_size": 19.4}, "LC-ωPBE-D3(BJ) against ωB97M-V": {"on_each_member's_sign": {"agree": 12, "disagree": 0}, "on_each_pair's_order": {"agree": 62, "disagree": 0, "too_close_to_tell": 4}, "mean_difference": -0.433, "mean_absolute_difference_as_percent_of_the_mean_size": 3.6, "mean_absolute_difference_in_changes_between_members_as_percent_of_their_mean_size": 13.4}, "CCSD(T) against ωB97M-V": {"on_each_member's_sign": {"agree": 6, "disagree": 0}, "on_each_pair's_order": {"agree": 14, "disagree": 0, "too_close_to_tell": 1}, "mean_difference": 1.22, "mean_absolute_difference_as_percent_of_the_mean_size": 8.4, "mean_absolute_difference_in_changes_between_members_as_percent_of_their_mean_size": 26.7}}}, {"quantity": "the product's shortest bond from the centre to that ligand, in Å", "methods_and_checks": ["B3LYP-D4 in C-PCM water, with no outer waters. Each species' form was chosen by ωB97M-V, allowing for outer waters, and so needn't be its lowest without them, or in another method."], "members": [{"member": "Al", "note": "In [Al(HO₂)₂(H₂O)₄]⁺.", "B3LYP-D4": 1.839}, {"member": "Sc", "note": "In [Sc(HO₂)₂(H₂O)₄]⁺.", "B3LYP-D4": 2.028}, {"member": "Cr", "note": "In [Cr(HO₂)₂(H₂O)₄]⁺.", "B3LYP-D4": 1.904}, {"member": "Mn", "note": "In [Mn(HO₂)₂(H₂O)₄]⁺.", "B3LYP-D4": 1.884}, {"member": "Co", "note": "In [Co(H₂O₂)(O₂)(H₂O)₄]⁺. For [Co(H₂O₂)(O₂)(H₂O)₄]⁺: Its O₂ has a spin population of 1.1 in ωB97M-V, and so is largely a radical. The centre's oxidation state is only formal.", "B3LYP-D4": 2.086}, {"member": "Ga", "note": "In [Ga(HO₂)₂(H₂O)₄]⁺.", "B3LYP-D4": 1.915}, {"member": "Y", "note": "In [Y(HO₂)₂(H₂O)₅]⁺.", "B3LYP-D4": 2.247}, {"member": "Ru", "note": "In [Ru(HO₂)₂(H₂O)₄]⁺.", "B3LYP-D4": 1.913}, {"member": "In", "note": "In [In(HO₂)₂(H₂O)₅]⁺.", "B3LYP-D4": 2.13}, {"member": "La", "note": "In [La(HO₂)₂(H₂O)₅]⁺.", "B3LYP-D4": 2.426}, {"member": "Ce", "note": "In [Ce(HO₂)₂(H₂O)₅]⁺.", "B3LYP-D4": 2.339}, {"member": "Bi", "note": "In [Bi(HO₂)₂(H₂O)₄]⁺.", "B3LYP-D4": 2.215}]}]}